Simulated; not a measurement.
{"formula": "SrCaRu2O6", "space_group": "Pmc2_1", "property": "relaxed structure and formation energy", "method": {"name": "r²SCAN", "program": "dft", "known_error": "On oxides and halides in our tests, it missed measured formation enthalpies by 0.07 eV per atom and volumes by 1% on average. Its competing phases and elements may have used any of our builds. Put on one zero, their energies agreed within 0.13 meV per atom in nine of ten, but about one magnetic run in fifty ended in another state."}, "notes": ["A learned potential took the relaxation's first steps, and DFT finished it. No distortion of lower symmetry was looked for, except any that an order of spins or orbitals brings, so the crystal may be unstable against one.", "The hull is built from a list of measured and predicted phases of these elements, in the same method. Most of those were relaxed by a learned potential and then loosely by DFT, which in a few left the potential's cell as it was.", "In our tests the cohesive energies of 22 transition metals missed by 0.4 eV per atom on average, and a compound carries its elements' errors in proportion.", "The states at the Fermi level are averaged over about 0.1 eV.", "A label such as O1 counts that element's sites, in the structure's order.", "The formation energy is relative to fcc Sr (ferromagnetic in r²SCAN, unlike the real metal; the moments lower that metal by about 8 meV per Sr atom), fcc Ca, hcp Ru and O₂ molecules.", "Our list of phases has no other structure of this formula, so none was compared.", "The relaxed crystal is itself among the listed phases, one from the Materials Project.", "Without a U, r²SCAN can turn an insulating oxide or halide with moments into a metal.", "The calculation leaves out spin–orbit coupling, which is strong on Ru, and can change or remove the moments, and with them the order and any gap.", "r²SCAN can give a metal moments that are too large, or that the real one lacks, and can choose the wrong order."], "values": {"formation_energy_eV_per_atom": -2.053, "energy_above_hull_meV_per_atom": 11, "cohesive_energy_eV_per_atom": 5.4, "band_gap_eV": 0.0, "states_at_fermi_level_per_eV_per_atom": 0.29, "unenhanced_sommerfeld_coefficient_mJ_per_K2_per_mol_of_atoms": 0.69, "density_g_per_cm3": 6.01, "volume_Å3_per_atom": 11.76, "magnetic_order": "ferromagnetic", "kind_of_order_is_decided_in_this_method": true, "net_moment_μB_per_formula_unit": 4.0, "dimensions_of_bonding": 3, "is_polar": true, "nearest_neighbours_Å": {"Ru–O": 1.97, "Ca–O": 2.35, "Sr–O": 2.44}, "neighbours": {"Sr": "10 O at 2.44 to 3.04 Å [2 more O at 3.37 Å]", "Ca": "8 O at 2.35 to 2.62 Å [2 more O at 3.17 to 3.21 Å]", "Ru": "6 O at 1.97 to 2.01 Å [RuO₆ octahedron, angles 87 to 93°]", "O1": "2 Ru at 2.01 Å (160° apart) and 4 Sr (2 at 2.44 to 2.55 and 2 at 3.03 to 3.04 Å)", "O2": "2 Ru at 1.97 Å (152° apart) and 2 Ca at 2.35 and 2.42 Å", "O3": "2 Ru at 1.98 Å (155° apart), 2 Sr at 2.45 and 2.71 Å and 1 Ca at 2.62 Å", "O4": "2 Ru at 2.00 and 2.01 Å (153° apart), 2 Ca at 2.38 and 2.59 Å and 1 Sr at 2.76 Å"}, "shortest_distances_of_other_pairs_Å": {"Ca–Ru": 3.14, "Sr–Ru": 3.24, "Ca–Ca": 3.81, "Ru–Ru": 3.82, "Sr–Sr": 3.83, "Sr–Ca": 3.92}, "lowest_mixture_of_other_formulas": [{"formula": "CaRuO3", "space_group": "Pnma", "share_of_atoms": 0.5, "formation_energy_eV_per_atom": -2.075, "structure_is_from": "the Materials Project"}, {"formula": "SrRuO3", "space_group": "Pnma", "share_of_atoms": 0.5, "formation_energy_eV_per_atom": -2.052, "structure_is_from": "the Materials Project"}], "energy_above_that_mixture_meV_per_atom": 11}, "structure": {"cell": {"a": 7.783, "b": 5.461, "c": 5.535}, "sites": [["Sr", "2a", 0, 0.2424, 0], ["Ca", "2b", 0.5, 0.2596, 0.0871], ["Ru", "4c", 0.2547, 0.2485, 0.5374], ["O", "2a", 0, 0.3121, 0.5435], ["O", "2b", 0.5, 0.1644, 0.515], ["O", "4c", 0.2209, 0.043, 0.2457], ["O", "4c", 0.297, 0.4565, 0.8293]], "relaxed_in": "r²SCAN", "before_relaxation": {"source": "a calculated one from the Materials Project", "space_group": "Pmc2_1", "cell": {"a": 7.856, "b": 5.53, "c": 5.607}, "sites": [["Sr", "2a", 0, 0.2414, 0], ["Ca", "2b", 0.5, 0.2579, 0.0889], ["Ru", "4c", 0.2545, 0.2489, 0.5396], ["O", "2a", 0, 0.3167, 0.5468], ["O", "2b", 0.5, 0.1614, 0.514], ["O", "4c", 0.2191, 0.0454, 0.2454], ["O", "4c", 0.2988, 0.454, 0.8334]]}}, "notes_on_the_results": {"notes": ["Through its 10 O, Sr shares faces with 2 Sr and 4 Ru, edges with 2 Sr, 2 Ca and 4 Ru, and corners with 4 Sr and 4 Ca. Through its 8 O, Ca shares faces with 2 Ru, edges with 2 Sr, 2 Ca and 4 Ru, and corners with 4 Sr, 2 Ca and 2 Ru. Through its 6 O, Ru shares faces with 2 Sr and 1 Ca, edges with 2 Sr and 2 Ca, and corners with 1 Ca and 6 Ru (Ru–O–Ru 152 to 160°).", "It has no gap, as the valence and conduction bands overlap, by at least 0.45 eV."]}, "run_times": {"relaxation_and_ground_state": ["The learned potential PET-MAD, first guess at the structure, which DFT may not use (20 atoms): 15 s on 4 vCPUs (AMD EPYC).", "r²SCAN single point, 28 runs: from 15 s (20 atoms, 36 k-points, spin-polarised) to 3.7 min (20 atoms, 392 k-points, spin-polarised) on 4 vCPUs, summing to 45 min.", "r²SCAN single point, 3 runs (40 atoms, spin-polarised): from 4 s (54 k-points, light settings) to 7 s (200 k-points) on one H100 GPU, summing to 15 s.", "r²SCAN single point, 5 runs (40 atoms, spin-polarised): from 27 s (72 k-points, light settings) to 2.2 min (196 k-points) on 16 vCPUs, summing to 5.0 min.", "r²SCAN relaxation, 5 runs (spin-polarised): from 31 s (20 atoms, 180 k-points, 5 steps) to 1.7 min (40 atoms, 96 k-points, 6 steps) on 16 vCPUs, summing to 5.2 min.", "r²SCAN relaxation (40 atoms, 96 k-points, spin-polarised, 5 steps): 7 s on one H100 GPU.", "r²SCAN single point with band energies, 5 runs (20 atoms, 448 k-points, spin-polarised): from 34 s (bands at 35 k-points) to 60 s (bands at 10 k-points) on 16 vCPUs, summing to 4.0 min.", "r²SCAN single point with band energies (20 atoms, 448 k-points, bands at 22 k-points, spin-polarised): 4 s on one H100 GPU.", "Together these used 6.8 vCPU-hours and 26 s of an H100."]}}